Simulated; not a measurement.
{"formula": "Li6Np2O7", "space_group": "P-1", "property": "altermagnetism and spin splitting", "method": {"name": "r²SCAN+U (U = 1 eV on Np)", "program": "dft", "known_error": "Its classing of a given order agreed with a second analysis for all 137 antiferromagnets in our tests, so it is as sure as the calculated order and structure."}, "notes": ["The values leave out spin–orbit coupling.", "The remaining notes are on the crystal's structure and ground state.", "The moments on neptunium are the spins alone, without the orbital moment, which opposes the spin and is usually as large or larger. The real moments on neptunium, and their order, may be quite different, or they may vanish.", "With spin–orbit coupling a gap in r²SCAN+U is usually too narrow, so it needn't be nearer the real one than the gap without.", "r²SCAN+U can choose the wrong magnetic order, or give one to a crystal that really has none."], "caution": "The crystal's structure or ground state is in some doubt; see the notes after the results.", "values": {"is_altermagnet": false, "largest_spin_moment_within_a_sphere_μB": 2.54}, "structure": {"cell": {"a": 5.978, "b": 5.648, "c": 5.963, "alpha": 67.42, "beta": 86.79, "gamma": 85.54}, "sites": [["Li", "2i", 0.1289, 0.4237, 0.6602], ["Li", "2i", 0.169, 0.2019, 0.1686], ["Li", "2i", 0.5356, 0.7697, 0.5686], ["Np", "2i", 0.33, 0.7443, 0.0575], ["O", "1a", 0, 0, 0], ["O", "2i", 0.175, 0.4285, 0.3399], ["O", "2i", 0.3474, 0.5075, 0.8267], ["O", "2i", 0.4492, -0.0084, 0.2487]], "relaxed_in": "r²SCAN+U (U = 1 eV on Np)", "starting_structure": "a calculated one from the Open Quantum Materials Database"}, "ground_state": {"method": "r²SCAN+U", "program": "dft", "energy_above_hull_meV_per_atom": 34, "magnetic_order": "antiferromagnetic"}, "notes_on_the_results": {"notes": ["In the calculated order, spins are parallel out to 3.56 Å, and opposed in all of the Np–Np pairs at 4.63 Å and in all at 5.21 Å. The real crystal's pattern can be another.", "It isn't an altermagnet, since a translation takes one spin's atoms to the other's, which makes the two spins' bands the same at every k-point. None of the orders that were searched is one.", "The remaining notes are on the crystal's structure and ground state.", "The crystal's relaxation moved far from the starting structure."]}}